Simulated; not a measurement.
{"material": "amorphous SiO₂/largely crystalline HfO₂ with an oxide layer of 50% Be and 50% Ce", "family": "dipole layers between amorphous silica and largely crystalline hafnia", "design": {"dopant": "Be", "codopant": "Ce", "share": 50}, "added_cations_1e14_per_cm2": {"Be": 3.63, "Ce": 3.63}, "method": "Learned potentials made this structure. NEP89 quenched the two films, and PET-MAD relaxed them, and then, with every mass set to 25 u, melted the middle of the stack at 5000 K, held it at 3200 K for 4.5 ps, cooled it to 1400 K in 9 ps and then to 100 K, and relaxed it. r²SCAN at 500 eV (PAW, Γ point, dipole correction) then relaxed it for up to 12 steps, towards 0.12 eV/Å. Atoms tagged 0 stayed where the potentials put them, and those tagged 2 moved as one body. The undoped stacks' and crystalline oxides' values were calculated beforehand in the DFT code, with the same PAW files. A threshold shift is the vacuum step of a blank, which is the same stack with a layer of HfO₂, less this stack's.", "check_against_measurements": "This method missed its check: for six elements, differences between mean shifts were 0.32 V off, where 0.25 was allowed and predicting no change gives 0.44. That supports a large change's direction, and not its size. The other quantities are unchecked. No measured shift was compared for Be. No measured shift was compared for Ce.", "limits": "There is no silicon channel, gate metal or fixed charge, and the layer was put at the interface by hand. The potentials have no explicit long-range electrostatics. PET-MAD's energies favour large dipoles more than r²SCAN's do, so it probably exaggerates differences between layers. The slab's free faces can set its gap. The melt's height is fixed by an assumed volume for each oxide, which the added thickness mostly repeats.", "note": "This is one small glass. Its step scatters from glass to glass by 0.6 to 1.2 V, depending on the layer, so only the mean of many is a prediction. A state's shares are as the DFT code divides it among the atoms, and another division would give other shares.", "zero_of_the_shifts": "The blank only adds HfO₂ to HfO₂, which should shift nothing, yet its vacuum step lies 0.26 ± 0.05 V from that of the stack with no layer, for an unknown cause. So the zero of these shifts is unsure by about that much, and those from the blank were mostly more negative than the measured ones.", "threshold_shift_of_all_cells_V": {"mean": -0.338, "standard_error": 0.061, "cells": 125, "mean_from_the_stack_with_no_layer": -0.088}, "r2SCAN": {"vacuum_step_hafnia_less_silica_eV": -0.502, "slab_gap_eV": 0.975, "highest_filled_state_shares": {"Si": 0.0, "O": 0.95, "Hf": 0.04, "Ce": 0.0, "Be": 0.0}, "lowest_empty_state_shares": {"Si": 0.0, "O": 0.03, "Hf": 0.0, "Ce": 0.97, "Be": 0.0}, "threshold_shift_V": -0.35, "largest_force_left_eV_per_angstrom": 0.119, "dopants": {"Be": {"effective_coordination_number": 2.96, "oxygen_bond_angstrom": 1.544, "share_of_its_oxygens_on_Si": 0.4, "share_of_its_oxygens_on_Hf": 0.3}, "Ce": {"effective_coordination_number": 4.48, "oxygen_bond_angstrom": 2.185, "share_of_its_oxygens_on_Si": 0.27, "share_of_its_oxygens_on_Hf": 0.53}}, "Si_O_Si_bridges": 44, "oxygens_on_one_Si": 8, "O_O_bonds": 0}, "structure_from_the_learned_potentials": {"cell_angstrom": [10.5, 10.5, 29.0], "elements": "Si O Si O O O O O O Si O O O O Si Si O Si O Si O O O O Si O Si Si O O Si O O Si Si Si O O O Si O Si O O O Si Si Si Si O O O O O O O O O O O Si Si O O Si O O Si O O O O O O O Hf Hf O O Hf O O O Hf O O Hf O Hf O O Hf O Hf O O Hf Hf O O Hf O O Hf O O O O Hf Hf Hf O O O O O Hf O Hf O O O O O O O O Hf Hf O O O Hf Hf Hf O O O O O O Hf Hf O Ce Be Ce O Ce O Be O O Be O O Ce O O O O Be O O", "tags": "00010100001101010001111001111001111101100101001000011001000111011110001111212111112121212121211111221211212122221112212222211211122122121222122211111111111111111111", "positions_angstrom": [[9.522, 5.212, 6.71], [1.116, 10.161, 7.92], [8.882, 2.516, 6.703], [1.457, 6.107, 15.17], [2.77, 6.05, 5.877], [7.147, 0.63, 13.301], [8.828, 3.955, 5.926], [6.67, 3.954, 9.276], [2.35, 8.626, 5.995], [1.227, 9.735, 6.33], [1.728, 0.335, 16.236], [9.176, 5.798, 13.24], [7.623, 1.512, 6.436], [4.112, 8.348, 10.284], [9.323, 7.994, 6.649], [3.445, 4.437, 9.452], [2.025, 3.406, 5.615], [4.542, 7.228, 9.16], [2.175, 1.933, 7.666], [3.275, 0.588, 12.511], [8.894, 1.39, 10.768], [0.606, 1.784, 9.64], [2.884, 2.046, 11.936], [5.944, 7.46, 8.342], [6.15, 8.318, 6.962], [4.436, 10.153, 15.95], [1.166, 7.59, 14.578], [10.355, 8.102, 9.726], [2.821, 0.145, 9.65], [8.635, 5.38, 8.077], [1.447, 2.0, 6.208], [7.069, 10.114, 10.841], [6.29, 2.13, 11.222], [9.748, 7.099, 12.488], [10.046, 2.539, 10.625], [2.006, 3.437, 11.931], [1.71, 0.561, 5.487], [4.306, 3.103, 9.72], [2.332, 4.368, 13.169], [3.375, 7.465, 6.446], [9.518, 6.581, 5.867], [6.334, 0.605, 11.904], [7.717, 8.217, 6.542], [4.384, 5.742, 9.764], [3.365, 7.484, 8.071], [2.111, 4.739, 6.591], [2.921, 10.076, 15.367], [8.258, 4.146, 9.052], [6.875, 0.624, 7.602], [3.033, 4.495, 7.886], [9.944, 7.774, 8.156], [4.812, 0.211, 12.175], [0.441, 2.949, 11.901], [5.924, 9.937, 7.054], [8.842, 2.826, 8.301], [9.672, 9.493, 10.196], [4.935, 7.755, 5.99], [0.576, 4.932, 7.089], [10.242, 9.147, 5.961], [1.456, 8.291, 9.966], [8.442, 10.49, 10.048], [5.823, 2.647, 9.736], [5.98, 1.523, 8.594], [9.818, 7.024, 10.836], [2.715, 9.2, 10.444], [9.189, 3.944, 10.381], [0.764, 7.487, 12.994], [1.67, 0.915, 8.818], [10.326, 1.927, 6.331], [8.086, 10.448, 8.447], [2.245, 4.268, 10.52], [6.91, 5.015, 14.248], [8.652, 6.142, 15.92], [1.39, 8.778, 19.692], [1.451, 4.62, 23.508], [1.327, 10.248, 18.241], [8.456, 6.065, 21.978], [10.124, 9.213, 17.926], [8.45, 1.138, 19.849], [10.117, 7.705, 19.395], [3.112, 3.894, 17.816], [3.748, 1.5, 17.692], [6.699, 2.229, 21.502], [10.149, 2.645, 19.421], [1.444, 2.176, 23.445], [4.93, 3.675, 19.604], [3.2, 3.472, 23.084], [1.372, 6.278, 19.864], [6.701, 3.479, 23.088], [1.676, 3.454, 15.462], [4.954, 9.87, 23.505], [3.259, 2.5, 19.407], [10.198, 7.472, 21.487], [3.233, 7.812, 19.402], [8.393, 3.642, 19.316], [1.581, 1.075, 19.764], [8.387, 10.353, 18.201], [5.039, 10.28, 17.981], [6.704, 10.199, 21.691], [8.457, 9.877, 23.502], [6.635, 2.491, 19.343], [3.204, 4.943, 21.693], [9.499, 1.97, 14.004], [6.76, 7.65, 19.308], [10.201, 10.198, 21.681], [4.929, 1.07, 19.845], [3.199, 2.222, 21.497], [10.198, 1.273, 17.944], [4.954, 0.813, 21.982], [10.204, 8.726, 23.071], [1.452, 0.81, 21.97], [10.193, 2.226, 21.491], [10.455, 6.56, 17.705], [3.166, 6.424, 17.944], [8.49, 6.35, 19.748], [8.452, 2.184, 23.454], [4.954, 6.061, 21.981], [6.488, 3.778, 17.657], [3.206, 8.724, 23.075], [6.714, 7.477, 21.496], [3.208, 7.47, 21.492], [3.206, 10.195, 21.684], [4.948, 4.622, 23.513], [3.122, 9.35, 18.02], [6.827, 9.084, 17.628], [1.454, 7.429, 23.44], [4.608, 4.792, 15.981], [1.473, 5.162, 18.201], [8.209, 4.822, 17.539], [8.464, 7.433, 23.453], [6.703, 4.95, 21.699], [5.579, 2.903, 14.625], [8.452, 0.817, 21.976], [1.453, 6.056, 21.974], [4.899, 5.142, 18.089], [4.947, 2.179, 23.458], [10.304, 8.107, 15.349], [4.959, 7.43, 23.451], [8.453, 4.627, 23.509], [10.203, 4.943, 21.688], [4.963, 6.353, 19.834], [6.709, 8.727, 23.081], [10.2, 3.473, 23.08], [1.455, 9.87, 23.495], [10.338, 2.254, 15.902], [9.913, 6.925, 16.292], [7.654, 2.894, 13.864], [5.053, 8.835, 19.467], [8.214, 9.436, 14.65], [6.643, 6.265, 17.819], [5.676, 4.487, 14.957], [3.015, 0.676, 14.108], [1.431, 3.635, 19.628], [1.782, 4.754, 14.531], [10.305, 3.943, 17.666], [8.482, 3.443, 15.867], [3.725, 2.71, 15.874], [6.697, 1.098, 17.909], [8.708, 0.239, 16.038], [2.395, 8.635, 14.834], [8.385, 8.896, 19.663], [8.252, 5.745, 14.476], [8.741, 8.342, 12.974], [2.483, 9.776, 11.952]]}, "structure_after_r2SCAN": {"cell_angstrom": [10.5, 10.5, 29.0], "elements": "Si O Si O O O O O O Si O O O O Si Si O Si O Si O O O O Si O Si Si O O Si O O Si Si Si O O O Si O Si O O O Si Si Si Si O O O O O O O O O O O Si Si O O Si O O Si O O O O O O O Hf Hf O O Hf O O O Hf O O Hf O Hf O O Hf O Hf O O Hf Hf O O Hf O O Hf O O O O Hf Hf Hf O O O O O Hf O Hf O O O O O O O O Hf Hf O O O Hf Hf Hf O O O O O O Hf Hf O Ce Be Ce O Ce O Be O O Be O O Ce O O O O Be O O", "tags": "00010100001101010001111001111001111101100101001000011001000111011110001111212111112121212121211111221211212122221112212222211211122122121222122211111111111111111111", "positions_angstrom": [[9.522, 5.212, 6.71], [1.116, 10.161, 7.92], [8.882, 2.516, 6.703], [1.355, 6.079, 15.067], [2.77, 6.05, 5.877], [7.032, 0.514, 13.258], [8.828, 3.955, 5.926], [6.67, 3.954, 9.276], [2.35, 8.626, 5.995], [1.227, 9.735, 6.33], [1.585, 0.297, 16.117], [9.05, 5.836, 13.123], [7.623, 1.512, 6.436], [4.103, 8.345, 10.282], [9.323, 7.994, 6.649], [3.437, 4.442, 9.448], [2.025, 3.406, 5.615], [4.542, 7.228, 9.16], [2.175, 1.933, 7.666], [3.198, 0.581, 12.44], [8.88, 1.369, 10.778], [0.598, 1.768, 9.647], [2.844, 2.043, 11.866], [5.944, 7.46, 8.342], [6.15, 8.318, 6.962], [4.308, 10.124, 15.86], [1.1, 7.555, 14.466], [10.354, 8.098, 9.703], [2.833, 0.132, 9.622], [8.635, 5.38, 8.077], [1.447, 2.0, 6.208], [7.03, 10.085, 10.787], [6.261, 2.094, 11.208], [9.697, 7.088, 12.375], [10.03, 2.52, 10.632], [1.985, 3.442, 11.891], [1.71, 0.561, 5.487], [4.3, 3.111, 9.713], [2.353, 4.375, 13.115], [3.375, 7.465, 6.446], [9.518, 6.581, 5.867], [6.254, 0.547, 11.842], [7.717, 8.217, 6.542], [4.376, 5.743, 9.763], [3.365, 7.484, 8.071], [2.111, 4.739, 6.591], [2.804, 10.056, 15.279], [8.258, 4.146, 9.052], [6.875, 0.624, 7.602], [3.033, 4.495, 7.886], [9.944, 7.774, 8.156], [4.721, 0.176, 12.064], [0.421, 2.952, 11.904], [5.924, 9.937, 7.054], [8.842, 2.826, 8.301], [9.671, 9.482, 10.194], [4.935, 7.755, 5.99], [0.576, 4.932, 7.089], [10.242, 9.147, 5.961], [1.453, 8.269, 9.926], [8.432, 10.471, 10.047], [5.814, 2.65, 9.727], [5.98, 1.523, 8.594], [9.791, 6.976, 10.74], [2.697, 9.186, 10.414], [9.183, 3.926, 10.378], [0.714, 7.452, 12.884], [1.67, 0.915, 8.818], [10.326, 1.927, 6.331], [8.086, 10.448, 8.447], [2.21, 4.267, 10.48], [6.833, 4.926, 14.152], [8.572, 6.091, 15.797], [1.257, 8.759, 19.586], [1.329, 4.584, 23.378], [1.197, 10.202, 18.148], [8.334, 6.03, 21.848], [9.994, 9.172, 17.802], [8.329, 1.096, 19.712], [9.999, 7.662, 19.266], [2.995, 3.851, 17.684], [3.593, 1.451, 17.59], [6.577, 2.194, 21.372], [10.026, 2.606, 19.303], [1.322, 2.141, 23.315], [4.797, 3.64, 19.488], [3.078, 3.437, 22.954], [1.273, 6.257, 19.724], [6.579, 3.444, 22.959], [1.583, 3.422, 15.356], [4.832, 9.835, 23.375], [3.122, 2.479, 19.3], [10.076, 7.436, 21.357], [3.095, 7.758, 19.277], [8.251, 3.584, 19.177], [1.436, 1.06, 19.636], [8.245, 10.287, 18.106], [4.91, 10.216, 17.885], [6.582, 10.164, 21.561], [8.335, 9.842, 23.372], [6.492, 2.43, 19.223], [3.082, 4.908, 21.563], [9.395, 1.827, 13.935], [6.632, 7.594, 19.184], [10.078, 10.163, 21.551], [4.801, 1.032, 19.708], [3.077, 2.187, 21.367], [10.084, 1.232, 17.815], [4.832, 0.778, 21.852], [10.082, 8.69, 22.941], [1.33, 0.775, 21.84], [10.071, 2.19, 21.361], [10.395, 6.546, 17.561], [3.054, 6.382, 17.804], [8.382, 6.292, 19.576], [8.33, 2.148, 23.324], [4.832, 6.026, 21.851], [6.333, 3.699, 17.521], [3.083, 8.689, 22.945], [6.592, 7.442, 21.366], [3.085, 7.435, 21.362], [3.084, 10.16, 21.554], [4.826, 4.587, 23.383], [2.981, 9.292, 17.897], [6.694, 9.019, 17.53], [1.331, 7.394, 23.31], [4.492, 4.732, 15.817], [1.359, 5.128, 18.074], [8.063, 4.76, 17.439], [8.342, 7.398, 23.323], [6.581, 4.914, 21.569], [5.433, 2.835, 14.449], [8.33, 0.782, 21.846], [1.331, 6.021, 21.844], [4.778, 5.1, 17.973], [4.825, 2.144, 23.328], [10.218, 8.082, 15.213], [4.837, 7.394, 23.321], [8.331, 4.592, 23.379], [10.081, 4.908, 21.558], [4.845, 6.312, 19.688], [6.587, 8.692, 22.951], [10.077, 3.438, 22.95], [1.333, 9.835, 23.365], [10.274, 2.207, 15.82], [9.836, 6.864, 16.161], [7.532, 2.772, 13.828], [4.916, 8.785, 19.354], [8.287, 9.385, 14.515], [6.528, 6.196, 17.682], [5.547, 4.406, 14.777], [2.923, 0.67, 14.032], [1.306, 3.614, 19.504], [1.749, 4.728, 14.462], [10.185, 3.904, 17.541], [8.358, 3.328, 15.784], [3.638, 2.665, 15.796], [6.557, 1.034, 17.782], [8.573, 0.167, 15.947], [2.31, 8.61, 14.728], [8.258, 8.839, 19.552], [8.155, 5.691, 14.365], [8.749, 8.413, 12.772], [2.388, 9.772, 11.904]]}, "run_times": ["melt and quench of 2 cells with the learned potential PET-MAD, 64 runs (164 atoms): 2,115 to 5,025 s each on 4 vCPUs (AMD EPYC, Intel Xeon).", "r²SCAN relaxation, 128 runs (164 atoms): 393 to 2,494 s each on 16 vCPUs (AMD EPYC, Intel Xeon).", "HSE06 single point, 4 runs (164 atoms): 397 to 763 s each on 16 vCPUs (AMD EPYC)."]}